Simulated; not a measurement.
{"formula": "BaMnGaF7", "space_group": "C2/c", "property": "Bader charges", "method": {"name": "r²SCAN+U (U = 1.7 eV on Mn), with Bader's analysis of the density", "program": "our DFT code", "known_error": "In our tests on over 100 crystals, our DFT code's and VASP's mean charges of an element differed by 0.01 e in the median, and by about 0.3 e at most, in perchlorates, where our DFT code's match a calculation with all the electrons."}, "notes": ["A Bader charge is not an oxidation state: in a salt it's usually smaller, and in an alloy it also counts how the atoms share the space.", "Our own script averages the atoms' charges, and gives any maximum of the density on a bond between two like atoms of a non-metal or metalloid to those atoms.", "The remaining notes are on the crystal's structure and ground state.", "In our tests on five chlorides and bromides, the gap in r²SCAN with a U was up to 1.5 eV too narrow. We have tested no fluoride, whose gap may be several eV too narrow.", "r²SCAN+U can choose the wrong magnetic order, or give one to a crystal that really has none."], "values": {"mean_charges_e": {"Ba": 1.77, "Mn": 1.67, "Ga": 2.19, "F": -0.8}, "mean_basin_volumes_Å3": {"Ba": 23.3, "Mn": 10.1, "Ga": 6.4, "F": 13.4}}, "structure": {"cell": {"a": 13.787, "b": 5.285, "c": 14.646, "beta": 91.2}, "sites": [["Ba", "8f", 0.1901, 0.4554, 0.1212], ["Mn", "4a", 0, 0, 0], ["Mn", "4e", 0, 0.9547, 0.25], ["Ga", "8f", 0.1192, 0.4955, 0.8744], ["F", "8f", 0.0059, 0.3892, 0.6586], ["F", "8f", 0.0572, 0.0847, 0.1286], ["F", "8f", 0.0815, 0.3312, 0.4807], ["F", "8f", 0.1201, 0.2209, 0.2976], ["F", "8f", 0.1291, 0.1989, 0.9527], ["F", "8f", 0.1643, 0.2855, 0.7777], ["F", "8f", 0.2483, 0.443, 0.4114]], "relaxed_in": "r²SCAN+U (U = 1.7 eV on Mn)", "starting_structure": "a measured one from the Crystallography Open Database"}, "ground_state": {"method": "r²SCAN+U", "program": "our DFT code", "energy_above_hull_meV_per_atom": 0, "magnetic_order": "ferrimagnetic"}, "notes_on_the_results": {"notes": ["The remaining notes are on the crystal's structure and ground state.", "Its opposed Mn moments are equal, as in an antiferromagnet, and it counts as ferrimagnetic only because no symmetry relates their sites."]}, "run_times": {"this_property": ["Our DFT code, r²SCAN+U single point with Bader charges (40 atoms, 96 k-points, spin-polarised): 91 s on 16 vCPUs (AMD EPYC)."]}}